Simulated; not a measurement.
{"formula": "Ba4BiPO", "space_group": "I4mm", "property": "relaxed structure and formation energy", "method": {"name": "r²SCAN+rVV10", "program": "dft", "known_error": "On compounds with a large volume per atom in our tests, it missed measured formation enthalpies by 0.06 eV per atom and volumes by 1.7% on average. Its competing phases and elements may have used any of our builds. Put on one zero, their energies agreed within 0.13 meV per atom in nine of ten, but about one magnetic run in fifty ended in another state."}, "notes": ["The values with spin–orbit coupling rest on a further run, with no atom moved. All the others leave it out.", "The hull is built from a list of measured and predicted phases of these elements, in the same method. Most of those were relaxed by a learned potential and then loosely by DFT, which in a few left the potential's cell as it was.", "Without spin–orbit coupling, which lowers free atoms of Tl, Pb, Bi and Po, the cohesive energy is too high.", "A label such as Ba1 counts that element's sites, in the structure's order.", "The formation energy is relative to bcc Ba, rhombohedral Bi, black P (measured enthalpies usually start from red P or else from white P, which lies higher) and O₂ molecules.", "Our list of phases has no other structure of this formula, so none was compared.", "Its two gaps alone don't show whether spin–orbit coupling has inverted the bands.", "Without spin–orbit coupling, the gap in r²SCAN+rVV10 of a compound of Pb, Bi or Po can be far wider than the real one, as it is in PbTe and Bi₂Te₃.", "With spin–orbit coupling a gap in r²SCAN+rVV10 is usually too narrow, unless the bands are inverted, so it needn't be nearer the real one than the gap without."], "caution": "Some of these results are doubtful; see the notes after them.", "values": {"formation_energy_eV_per_atom": -1.723, "energy_above_hull_meV_per_atom": 2, "cohesive_energy_eV_per_atom": 4.27, "band_gap_eV": 0.84, "gap_is_direct": true, "least_direct_gap_eV": 0.84, "density_g_per_cm3": 5.53, "volume_Å3_per_atom": 34.57, "magnetic_order": "none", "formation_energy_with_spin_orbit_eV_per_atom": -1.717, "band_gap_with_spin_orbit_eV": 0.47, "least_direct_gap_with_spin_orbit_eV": 0.47, "dimensions_of_bonding": 3, "is_polar": true, "nearest_neighbours_Å": {"Ba–O": 2.54, "Ba–P": 3.21, "Ba–Bi": 3.55}, "neighbours": {"Ba1": "1 O at 2.54 Å, 1 Bi at 3.55 Å and 4 P at 3.70 Å", "Ba2": "1 P at 3.21 Å and 4 Bi at 3.78 Å", "Ba3": "2 O at 2.60 Å (163° apart), 2 P at 3.43 Å, 4 Ba at 3.64 Å and 2 Bi at 3.70 Å", "Bi": "9 Ba (1 at 3.55, 4 at 3.70 and 4 at 3.78 Å)", "P": "9 Ba (1 at 3.21, 4 at 3.43 and 4 at 3.70 Å)", "O": "5 Ba (1 at 2.54 and 4 at 2.60 Å) [OBa₅ square pyramid]"}, "lowest_mixture_of_other_formulas": [{"formula": "Ba4Bi2O", "space_group": "I4mm", "share_of_atoms": 0.5, "formation_energy_eV_per_atom": -1.729, "structure_is_from": "the Materials Project"}, {"formula": "Ba4P2O", "space_group": "Cmce", "share_of_atoms": 0.5, "formation_energy_eV_per_atom": -1.722, "structure_is_from": "the Materials Project"}], "energy_above_that_mixture_meV_per_atom": 2}, "structure": {"cell": {"a": 5.148, "c": 18.263}, "sites": [["Ba", "2a", 0, 0, 0], ["Ba", "2a", 0, 0, 0.3603], ["Ba", "4b", 0, 0.5, 0.1601], ["Bi", "2a", 0, 0, 0.8055], ["P", "2a", 0, 0, 0.536], ["O", "2a", 0, 0, 0.1389]], "relaxed_in": "r²SCAN+rVV10", "before_relaxation": {"source": "a calculated one from the Open Quantum Materials Database", "space_group": "I4mm", "cell": {"a": 5.21, "c": 18.389}, "sites": [["Ba", "2a", 0, 0, 0], ["Ba", "2a", 0, 0, 0.3617], ["Ba", "4b", 0, 0.5, 0.1606], ["Bi", "2a", 0, 0, 0.8059], ["P", "2a", 0, 0, 0.5368], ["O", "2a", 0, 0, 0.139]]}}, "notes_on_the_results": {"notes": ["A learned potential took the relaxation's first steps, and DFT finished it. Its relaxation looked for no distortion of lower symmetry, except any that an order of spins or orbitals brings. A separate calculation of its harmonic phonons, in the same method, gave an imaginary mode. That may mean that the crystal would distort at 0 K. These values are for the structure as given.", "Through its 4 P and 1 O, Ba1 shares faces with 4 Ba, edges with 4 Ba, and corners with 16 Ba (Ba–P–Ba 80 to 160°). Through its 1 P, Ba2 shares corners with 8 Ba (Ba–P–Ba 80 to 131°). Through its 2 P and 2 O, Ba3 shares faces with 2 Ba, edges with 4 Ba, and corners with 10 Ba (Ba–P/O–Ba 97 to 163°). That count leaves out Bi.", "No moments survive from a start with parallel spins.", "The band gap is direct, at the zone-boundary point k = (0, 0, 1). Here k is in the reciprocal axes of the conventional cell."]}, "run_times": {"relaxation_and_ground_state": ["The learned potential PET-MAD, first guess at the structure, which DFT may not use (7 atoms): 13 s on 4 vCPUs (Intel Xeon).", "r²SCAN+rVV10 single point, 3 runs (7 atoms): from 9 s (75 k-points) to 17 s (75 k-points, spin-polarised) on 4 vCPUs (AMD EPYC), summing to 40 s.", "r²SCAN+rVV10 relaxation (7 atoms, 72 k-points, 5 steps): 16 s on 4 vCPUs (AMD EPYC).", "r²SCAN+rVV10 single point with band energies, 2 runs (7 atoms, 100 k-points): 12 s (bands at 3 k-points) and 22 s (bands at 61 k-points) on 4 vCPUs (AMD EPYC).", "r²SCAN+rVV10+SOC single point with band energies, 2 runs (7 atoms, 75 k-points): 11 s (bands at 7 k-points) and 11 s (with a search for the band edges over many further k-points) on 16 vCPUs (AMD EPYC).", "Together these used 13 vCPU-minutes."]}}